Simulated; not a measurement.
{"material": "amorphous Al₅₆Hf₄₄ oxide", "family": "amorphous high-κ oxides", "design": {"base": "Al", "second": "Hf", "second_percent": 44, "third": null, "third_percent": 0, "fourth": null, "fourth_percent": 0, "nitrogen": 0}, "nominal_atomic_percent": {"Al": 20.59, "Hf": 16.18, "O": 63.24}, "method": "One cell of this glass, which learned potentials quenched from the melt and DFT then relaxed. One cell's values scatter about the glass's. Springs kept the hot anions from pairing. So fast a quench leaves more disorder than a real glass has, and the composition may really crystallise or unmix. VASP then calculated the cells in r²SCAN+rVV10 at one k-point, without spin. A cell counts as relaxed if no force is over 0.15 eV/Å. A learned potential proposes how the ions follow a strain or a field, and directions in which it slides are pinned. That can leave one cell's modulus a fifth too high. The moduli are Voigt's averages, an upper bound. Neighbours are counted within 1.32 times the cation's usual distance to its three nearest anions, and their means are over the cations. The mean bond length averages each kind of bond's median. The formation energy is from the elements' crystals and molecules, whose runs had their own cutoff and k-meshes, with no correction. The electrons' responses are plain r²SCAN's. The spectrum is of independent electrons on a finer mesh, with the empty bands raised by HSE06's shift. Tauc's line is fitted where α is 30,000 to 200,000 per cm, and no gap is given where it ends well below the cells' lowest transitions. The index is at 633 nm, from ε∞ in a finite field, with that spectrum's dispersion.", "check_against_measurements": {"summary": "Against measurements on dense films and bulk glasses of oxides and oxynitrides, this method's mean error, and its root-mean-square error in a change, were: density 1% low and 5% (45 cases); Young's modulus 18% low and 21% (29 cases); index 1% high and 3% (34 cases); dielectric constant κ 3% low and 37% (76 cases); Tauc gap 13% low and 23% (31 cases, and 1 with no value). Over amorphous materials of all sorts, they were 1% high and 2% for 50 bond lengths, and 1% high and 13% for 53 coordination numbers. No formation energy or thermal conductivity was compared.", "properties": {"density": {"bar": "met", "least_change_taken_as_resolved": "12%"}, "Young's modulus": {"bar": "missed, with an error in a change of 21% (23% among films), against a bar of 11% and 64% for predicting no change", "least_change_taken_as_resolved": "26%"}, "refractive index": {"bar": "missed, with an error in a change of 4.1% among films, against a bar of 3.5% and 19% for predicting no change", "least_change_taken_as_resolved": "7%"}, "dielectric constant κ": {"bar": "missed, with an error in a change of 37% (45% among films), against a bar of 15% and 90% for predicting no change", "least_change_taken_as_resolved": "57%"}, "Tauc gap": {"bar": "missed, with an error in a change of 23%, against a bar of 9% and 39% for predicting no change", "least_change_taken_as_resolved": "26%"}, "mean bond length": {"bar": "missed, with an error in a change of 2.7% among films, against a bar of 2% and 22% for predicting no change", "least_change_taken_as_resolved": "4%"}, "mean coordination number": {"bar": "missed, with an error in a change of 13% (15% among films), against a bar of 10% and 69% for predicting no change", "least_change_taken_as_resolved": "17%"}}}, "atoms_in_the_cell": {"Al": 20, "Hf": 16, "O": 62}, "density_g_per_cm3": 6.534, "youngs_modulus_gpa": 184.876, "mean_coordination": 5.556, "mean_bond_length_angstrom": 1.968, "formation_energy_ev_per_atom": -3.482, "bulk_modulus_gpa": 150.425, "shear_modulus_gpa": 71.372, "failures": [], "structure_from_the_learned_potential": {"cubic_cell_side_angstrom": 10.382, "positions_angstrom": {"Al": [[7.275, 0.748, 6.565], [9.218, 6.62, 3.661], [7.402, 3.91, 9.216], [7.494, 5.119, 1.212], [9.101, 9.273, 4.371], [4.737, 3.676, 1.832], [0.826, 1.477, 4.678], [0.696, 5.836, 7.682], [8.626, 8.103, 7.428], [3.543, 8.355, 4.316], [0.917, 9.4, 6.406], [0.52, 4.4, 4.679], [8.973, 0.125, 9.008], [5.888, 9.252, 8.631], [6.515, 1.265, 0.541], [1.042, 8.808, 2.418], [1.365, 1.115, 0.228], [5.005, 6.217, 10.139], [3.444, 3.252, 4.386], [3.073, 5.782, 5.376]], "Hf": [[4.157, 1.736, 9.452], [5.328, 3.214, 6.723], [4.2, 8.936, 0.645], [3.845, 0.816, 2.728], [2.529, 5.851, 2.019], [7.074, 3.021, 3.723], [2.598, 4.488, 9.376], [0.04, 2.337, 7.543], [6.041, 6.498, 5.147], [9.104, 0.908, 2.022], [8.282, 5.102, 6.632], [3.786, 0.334, 6.463], [6.462, 9.311, 3.582], [0.847, 8.243, 9.861], [10.144, 4.01, 1.57], [3.15, 7.682, 7.724]], "O": [[4.643, 9.059, 7.432], [1.111, 4.098, 7.918], [9.456, 6.449, 7.649], [4.11, 7.018, 1.243], [8.754, 1.123, 7.495], [2.728, 9.271, 2.901], [9.7, 5.599, 5.119], [6.634, 5.477, 10.128], [8.784, 5.769, 2.173], [2.309, 1.805, 3.743], [1.276, 7.414, 1.344], [2.746, 6.751, 3.878], [5.45, 0.076, 9.888], [0.242, 1.019, 9.151], [5.37, 9.941, 2.01], [4.644, 4.694, 5.358], [2.363, 2.538, 9.998], [4.97, 2.469, 3.547], [0.739, 4.977, 3.049], [6.603, 4.49, 7.645], [4.79, 2.04, 1.131], [4.099, 3.41, 8.309], [2.837, 8.6, 9.655], [7.017, 2.38, 5.639], [10.366, 2.876, 5.436], [7.41, 9.498, 7.822], [8.913, 3.706, 7.994], [10.206, 0.321, 3.821], [2.173, 4.277, 5.158], [7.224, 4.865, 4.835], [5.568, 7.954, 9.794], [9.405, 8.762, 9.03], [9.644, 8.868, 6.078], [3.741, 2.246, 5.85], [4.229, 7.094, 5.939], [5.608, 1.128, 7.253], [10.281, 8.071, 3.578], [9.018, 2.924, 3.042], [6.401, 2.521, 9.639], [2.985, 0.387, 0.81], [8.186, 0.597, 0.141], [7.15, 1.552, 2.233], [3.423, 4.236, 2.863], [3.056, 0.677, 8.23], [1.368, 6.386, 9.191], [7.263, 6.965, 6.691], [3.913, 6.084, 8.718], [1.29, 8.627, 7.878], [8.267, 9.557, 2.685], [1.061, 0.792, 6.307], [0.319, 2.066, 1.334], [4.099, 4.7, 0.476], [4.624, 10.127, 4.477], [6.322, 4.363, 2.274], [7.541, 10.161, 5.085], [7.745, 7.584, 4.178], [0.462, 9.862, 1.028], [8.546, 3.98, 0.295], [5.234, 7.727, 3.75], [1.402, 4.709, 0.662], [2.535, 9.104, 5.689], [1.922, 6.403, 6.592]]}}, "structure_relaxed_by_dft": {"cubic_cell_side_angstrom": 10.37, "positions_angstrom": {"Al": [[7.266, 0.762, 6.556], [9.222, 6.609, 3.661], [7.392, 3.896, 9.207], [7.495, 5.122, 1.206], [9.079, 9.245, 4.366], [4.739, 3.676, 1.822], [0.813, 1.472, 4.677], [0.69, 5.833, 7.677], [8.606, 8.083, 7.422], [3.558, 8.344, 4.313], [0.911, 9.377, 6.393], [0.514, 4.392, 4.676], [8.944, 0.113, 8.988], [5.884, 9.233, 8.628], [6.499, 1.248, 0.553], [1.047, 8.798, 2.421], [1.366, 1.114, 0.228], [5.002, 6.204, 10.122], [3.434, 3.25, 4.381], [3.07, 5.786, 5.366]], "Hf": [[4.159, 1.736, 9.437], [5.319, 3.225, 6.708], [4.184, 8.922, 0.656], [3.839, 0.827, 2.729], [2.526, 5.843, 2.017], [7.067, 3.018, 3.72], [2.592, 4.48, 9.356], [0.053, 2.318, 7.547], [6.041, 6.505, 5.138], [9.102, 0.904, 2.01], [8.268, 5.083, 6.627], [3.774, 0.338, 6.448], [6.464, 9.319, 3.562], [0.839, 8.228, 9.851], [10.135, 4.007, 1.571], [3.148, 7.678, 7.721]], "O": [[4.639, 9.056, 7.427], [1.093, 4.091, 7.9], [9.433, 6.431, 7.647], [4.104, 6.995, 1.234], [8.747, 1.13, 7.486], [2.745, 9.253, 2.883], [9.681, 5.587, 5.119], [6.631, 5.468, 10.112], [8.784, 5.782, 2.158], [2.296, 1.803, 3.741], [1.287, 7.407, 1.346], [2.751, 6.743, 3.867], [5.436, 0.068, 9.875], [0.241, 0.992, 9.143], [5.365, 9.949, 1.997], [4.634, 4.704, 5.352], [2.352, 2.534, 9.974], [4.972, 2.466, 3.556], [0.727, 4.988, 3.052], [6.585, 4.494, 7.646], [4.776, 2.036, 1.137], [4.087, 3.406, 8.286], [2.83, 8.589, 9.643], [7.032, 2.399, 5.648], [10.355, 2.872, 5.441], [7.404, 9.501, 7.818], [8.89, 3.689, 7.99], [10.188, 0.313, 3.818], [2.169, 4.28, 5.142], [7.205, 4.863, 4.824], [5.56, 7.939, 9.788], [9.381, 8.736, 9.023], [9.622, 8.853, 6.077], [3.728, 2.252, 5.844], [4.225, 7.113, 5.91], [5.599, 1.141, 7.236], [10.282, 8.058, 3.583], [9.014, 2.918, 3.046], [6.379, 2.513, 9.638], [2.976, 0.39, 0.811], [8.171, 0.595, 0.139], [7.139, 1.533, 2.243], [3.418, 4.217, 2.851], [3.045, 0.678, 8.218], [1.371, 6.376, 9.183], [7.248, 6.961, 6.691], [3.909, 6.077, 8.705], [1.281, 8.609, 7.867], [8.266, 9.537, 2.669], [1.063, 0.78, 6.3], [0.323, 2.067, 1.327], [4.102, 4.683, 0.462], [4.617, 10.113, 4.476], [6.326, 4.354, 2.266], [7.529, 10.162, 5.078], [7.757, 7.59, 4.185], [0.459, 9.851, 1.037], [8.538, 3.968, 0.3], [5.244, 7.724, 3.722], [1.405, 4.699, 0.663], [2.525, 9.09, 5.669], [1.928, 6.391, 6.593]]}}, "run_times": ["melt and quench on the learned potential PET-MAD-S 1.6 (with VASP's single points, to correct its pressure), 6 runs (98 to 103 atoms): 5,562 to 8,067 s each on 4 vCPUs (AMD EPYC).", "r²SCAN+rVV10 relaxation in VASP, 6 runs (98 to 103 atoms): 203 to 1,130 s each on 16 vCPUs (AMD EPYC, Intel Xeon).", "r²SCAN response to a field in VASP, 4 runs (98 to 103 atoms): 561 to 1,327 s each on 16 vCPUs (AMD EPYC, Intel Xeon).", "r²SCAN+rVV10 force constants in VASP, 4 runs (98 to 103 atoms): 543 to 728 s each on 16 vCPUs (AMD EPYC, Intel Xeon).", "r²SCAN+rVV10 elastic constants in VASP, 6 runs (98 to 103 atoms): 712 to 1,428 s each on 16 vCPUs (AMD EPYC, Intel Xeon).", "HSE06 levels in VASP, 4 runs (98 to 103 atoms): 159 to 242 s each on 16 vCPUs (AMD EPYC).", "r²SCAN optical spectrum in VASP, 4 runs (98 to 103 atoms): 405 to 629 s each on 16 vCPUs (AMD EPYC, Intel Xeon)."]}